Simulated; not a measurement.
{"formula": "Zr2MnGe2", "space_group": "P4/mbm", "property": "plasma frequency and Fermi velocity", "method": {"name": "r²SCAN", "program": "The DFT code and BoltzTraP2 26.3.1", "known_error": "In our tests on 28 metals, its plasma frequencies missed the measured ones by 13% in the median and were mostly too high, most of all in the magnets Fe and FeSn, at 1.7 and 2.6 times the measured."}, "notes": ["BoltzTraP2 interpolated the bands from 120 irreducible k-points. The sums over the Fermi surface are at 300 K, without spin–orbit coupling. The plasma frequency is Drude's, unscreened. All electrons are taken to have one mean free path λ, which isn't calculated. Correlations that make electrons heavier are left out.", "These are the figures of the magnetic order that is given, and can change much with that order.", "The remaining notes are on the crystal's structure and ground state.", "r²SCAN can give a metal moments that are too large, or that the real one lacks, and can choose the wrong order."], "caution": "The crystal's structure or ground state is in some doubt; see the notes after the results.", "values": {"plasma_frequency_eV": 2.69, "rms_fermi_velocity_1e5_m_per_s": 2.89, "resistivity_times_mean_free_path_1e-16_ohm_m2": 21.6, "lowest_plasma_frequency_eV": 2.45, "highest_plasma_frequency_eV": 2.8, "resistivity_times_mean_free_path_along_best_axis_1e-16_ohm_m2": 19.7, "resistivity_times_mean_free_path_along_worst_axis_1e-16_ohm_m2": 26.7, "spin_polarisation_of_current_percent": 0}, "structure": {"cell": {"a": 6.765, "c": 3.934}, "sites": [["Zr", "4g", 0.1726, 0.6726, 0], ["Mn", "2b", 0, 0, 0.5], ["Ge", "4h", 0.3679, 0.8679, 0.5]], "relaxed_in": "r²SCAN", "starting_structure": "a calculated one from the Alexandria database"}, "ground_state": {"method": "r²SCAN", "program": "dft", "energy_above_hull_meV_per_atom": 73, "magnetic_order": "ferromagnetic", "kind_of_order_is_decided_in_this_method": false}, "notes_on_the_results": {"notes": ["The plasma frequency is 2.80 eV in the ab plane and 2.45 along c, with a root mean square of 2.69.", "The resistivity times λ is 19.7 × 10⁻¹⁶ Ω m² in the ab plane and 26.7 along c, with a harmonic mean of 21.6.", "The mean plasma frequency is 1.90 eV for the majority spin and 1.90 eV for the minority spin, which add in squares. In these sums the two spins have 0.18 and 0.42 states per eV and atom, with root-mean-square velocities of 3.71 and 2.45 × 10⁵ m/s. With one relaxation time, the current's spin polarisation is 0%.", "The remaining notes are on the crystal's structure and ground state.", "The magnetic order is undecided, since the lowest states are too close to rank with confidence."]}, "run_times": {"this_property": ["r²SCAN single point with band energies, 3 runs (10 atoms, 504 k-points, spin-polarised): from 12 s (bands at 120 k-points) to 19 s (bands at 320 k-points) on 16 vCPUs, summing to 45 s.", "BoltzTraP2, band interpolation and Boltzmann transport, 2 runs (10 atoms): 4 s (10 bands, 54 irreducible k-points) and 4 s (11 bands, 120 irreducible k-points) on 4 vCPUs (Intel Xeon).", "Together these used 13 vCPU-minutes."]}}